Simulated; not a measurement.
{"property": "adsorption energy", "adsorbate": "H", "adsorbate_name": "hydrogen atom", "adsorbate_formula": "H", "surface": "bare Nb(110)", "series": ["Adsorption of single atoms on bare Nb(110), changing the element", "Adsorption of H on the close-packed faces of bare metals, changing the metal"], "definition": "The energy of the slab with one adsorbate, less those of the relaxed clean slab and the free adsorbate, so that a negative one means binding. It has no zero-point, thermal or spin–orbit term.", "method": "Plane-wave PAW DFT, with a dipole correction and Gaussian smearing of 0.2 eV, extrapolated to none. r²SCAN+rVV10 relaxed the slabs at a cutoff of 570 eV with a Γ-centred 3×3 mesh. rev-vdW-DF2, vdW-DF2 and RPBE each relaxed the lowest structure and its references again, with no search of its own (so a looser form may be lower in it) and with the slab scaled to its own lattice, at 510 eV (570 for vdW-DF2). The free adsorbate is in a box, at Γ with 0.01 eV of smearing. The DFT code's cutoffs are the middle of a smooth edge, and its single points have its search for lower electronic states. The slab's runs have no spin, and that with the adsorbate was tested for a magnetic state.", "slab": "The slab was cut from the bulk crystal, with 4 atomic layers. The lowest 2 are held at the bulk's places. Its cell has 64 Nb, and one adsorbate on one side, which is 0.81 per nm².", "search": "The learned potential PET-MAD with D3 and another learned potential proposed poses from 128 starts and 8 further moves. DFT took a few steps in 4 trials, and went on to relax 2. The search didn't look for reactions with the surface or for sites beneath it, which may lie lower. Starts were put in contact, so a barrier may lie between the gas and a structure here.", "known_errors": "Against 21 measured energies of atoms, CH₃, CO and NO on late transition metals, most at a higher coverage than ours, r²SCAN+rVV10 failed our check. It missed them by 0.55 eV on average (23% of their mean), always binding too strongly, and changes between like cases by 0.14 eV (38%). The other methods' errors in the energies were 20% in rev-vdW-DF2, 8% in vdW-DF2 and 8% in RPBE. For CO and NO alone r²SCAN+rVV10's error was 51%, and it put CO on another site on 4 of 5 metals where it is measured on top. Against the RPA on its own structures, on Cu, Ru, Mo and TiN, r²SCAN+rVV10 bound molecules more strongly by 0.42 eV on average (44%, in 38 cases), and atoms and radicals by 0.45 eV (12%, in 17). rev-vdW-DF2 did so by 21% and 13%. In 70 random cases, two searches that were at least as thorough as this one differed by over 0.05 eV in five (by up to 1.2 eV, or about 50%), and in a sixth only one of them found a minimum with the molecule whole. So a lower structure is missed in a few per cent or more. In 25 cases, 1.3 to 2 times the area moved the energy by 0.02 eV on average (1%), and 0.19 at most. On ten metallic faces two more held layers moved CO's and O's energies by 0.06 eV on average (2%), and by 0.13 at most.", "adsorption_energy_eV": {"r²SCAN+rVV10": -3.38, "rev-vdW-DF2": -3.32, "vdW-DF2": -3.2, "RPBE": -3.09}, "agreement": "The 4 functionals agree on the sign. They span 0.29 eV, or 9% of r²SCAN+rVV10's value.", "the_same_from_half_of_H2_eV": {"r²SCAN+rVV10": -1.04, "rev-vdW-DF2": -0.89, "vdW-DF2": -0.75, "RPBE": -0.8}, "in_r²SCAN+rVV10": {"geometry": {"about": "A bond here is a distance within 0.4 Å of the sum of two covalent radii, or 0.3 Å with H.", "binding": "It is bonded to 3 Nb of the surface, in a hollow with no atom of the next layer beneath it.", "bonds_to_the_surface": {"adsorbate H to surface Nb": {"ang": [2.04, 2.04, 2.04], "bond_index_ICOBI": [0.24, 0.26, 0.25]}}, "height_of_its_lowest_H_over_the_outermost_Nb_ang": 1.08, "largest_move_in_the_slab_but_for_H_ang": {"Nb": 0.07}, "shortest_distance_to_its_periodic_images_ang": 11.41}, "parts_of_the_energy_eV": {"straining_the_slab": 0.04, "joining_the_two_in_those_shapes": -3.42}, "rVV10's_term_within_the_whole_eV": -0.03, "bader_charges_e": {"net_on_the_adsorbate's_atoms": -0.61, "at_its_closest_bonds_before_and_after": {"surface Nb": [-0.11, 0.13]}}, "work_function_clean_and_covered_eV": [4.67, 4.65], "d_band_centre_of_the_clean_site_from_the_fermi_level_eV": {"Nb": 0.98}, "moments_muB": {"free_adsorbate": 1.0, "clean_slab": 0.0, "slab_with_the_adsorbate": 0.0, "of_which_on_the_adsorbate_by_hirshfeld": 0.0}, "vibrations": {"about": "Harmonic and unscaled. The slab is fixed. Modes against the surface are rough, and those under 100 cm⁻¹ aren't listed.", "adsorbed_per_cm": [1006, 983, 898], "change_of_zero_point_energy_on_adsorption_eV": 0.18}, "structure": {"about": "In Å, from the slab's nearest atom, with z along the outward normal.", "cell_ang": [[11.411, 0.0, 0.0], [-3.804, 10.758, 0.0], [0.0, 0.0, 24.0]], "adsorbate": ["H 1.41 -0.99 1.08"], "nearest_atoms_of_the_slab": ["Nb 0.00 0.00 0.00", "Nb 1.02 -2.71 0.05", "Nb 2.90 -0.06 0.05", "Nb 3.90 -2.76 0.00", "Nb 1.95 -1.38 -2.21", "Nb -1.86 -2.71 0.00", "Nb 1.94 2.67 0.00", "Nb 0.98 1.32 -2.22", "Nb -0.91 -1.37 -2.22", "Nb -0.94 2.70 0.01"]}}, "as_the_other_functionals_relaxed_it": {"rev-vdW-DF2": {"lattice_longer_by_percent": 0.0, "bond_from_its_H_to_Nb_ang": 2.04}, "vdW-DF2": {"lattice_longer_by_percent": 2.6, "bond_from_its_H_to_Nb_ang": 2.06}, "RPBE": {"lattice_longer_by_percent": 1.1, "bond_from_its_H_to_Nb_ang": 2.04}}, "orbital_levels_from_the_vacuum_eV": {"about": "An empty level within 1.2 eV of the vacuum is left out.", "r²SCAN+rVV10": {"free_adsorbate": {"highest_filled": -7.98}}}, "runs_below": "They are those on the slab with its adsorbate, and any that ran out of memory. The references' had like inputs, and are left out with their warnings. The first steps were stopped after six on purpose, which the DFT code can call a failure.", "run_times": ["relaxations with a learned potential, and not DFT (65 atoms): 2 s on one shared H100.", "search for poses with the learned potential PET-MAD-S 1.6.0 and D3 (65 atoms): 202 s on 16 vCPUs (AMD EPYC).", "r²SCAN+rVV10 first steps from several poses in the DFT code (65 atoms): 832 s on 8 vCPUs (AMD EPYC).", "r²SCAN+rVV10 relaxation (65 atoms): 380 s on 8 vCPUs (AMD EPYC).", "r²SCAN+rVV10 forces at displaced structures, for vibrations, in the DFT code (65 atoms): 763 s on 8 vCPUs (AMD EPYC).", "r²SCAN+rVV10 single point (65 atoms): 1,129 s on 16 vCPUs (AMD EPYC).", "rev-vdW-DF2 relaxation (65 atoms): 246 s on 8 vCPUs (AMD EPYC).", "rev-vdW-DF2 single point (65 atoms): 135 s on 8 vCPUs (AMD EPYC).", "vdW-DF2 relaxation (65 atoms): 279 s on 8 vCPUs (AMD EPYC).", "vdW-DF2 single point (65 atoms): 123 s on 8 vCPUs (AMD EPYC).", "RPBE relaxation (65 atoms): 190 s on 8 vCPUs (AMD EPYC).", "RPBE single point (65 atoms): 110 s on 8 vCPUs (AMD EPYC)."]}